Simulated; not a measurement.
{"formula": "LaY2Ni4Ga2", "space_group": "C2/m", "property": "orbital make-up of the electronic states", "method": {"name": "r²SCAN, with Löwdin's projections of the states", "program": "our DFT code", "known_error": "In our tests on 61 crystals, our DFT code and VASP agreed within 0.05 eV on a centre and 1 point on a share nine times in ten, but another choice of orbitals often changes a share by 10 to 60% of itself, and typically moves a centre by 0.1 eV, or by 0.3 for an early metal's d and 0.7 for a metal's p."}, "notes": ["Our DFT code projects the states on free atoms' orbitals, made orthogonal by Löwdin's method, and our own script averages over energy, so counts and shares are approximate.", "A shell's centre is the mean energy of the middle 80% of its filled states, over all its element's atoms, and its marks are the means around their 10% and 90% points. Its count includes its share of the bonds, so a formally empty shell has one too.", "Energies are from the Fermi level, and states are counted down to −12 eV, or −17 for La 5d, Y 4d, Ga 4s and Ga 4p. A shell may have gaps between its marks, so its centre is a mean and needn't be a level. Weight in a distant band can pull a mark far out, and the centre too.", "Densities of states are of both spins, and are converged to about 5%, except beside narrow peaks and in dips. Those at the Fermi level are averaged over about 0.1 eV, so beside a steep edge they take in its tail.", "The rest of the states lies in shells that aren't named, such as most elements' outer s, or in no orbital, as between the atoms. Most metals' empty p shells aren't projected on, so their neighbours' counts and shares take in part of that weight.", "The d shells of La and Y are wide enough to take in part of the neighbours' states, so their weight in the filled states and at the Fermi level can be too high.", "The f shell of La is empty in the free atom, so its count is mixed in from other states, and its weight in the filled states and at the Fermi level depends much on the projection."], "structure": {"cell": {"a": 9.94, "b": 4.155, "c": 8.054, "beta": 98.5}, "sites": [["La", "2a", 0, 0, 0], ["Y", "4i", 0.3745, 0, 0.615], ["Ni", "4i", 0.0853, 0, 0.6307], ["Ni", "4i", 0.2592, 0, 0.9126], ["Ga", "4i", 0.3207, 0, 0.2234]], "relaxed_in": "r²SCAN", "starting_structure": "a calculated one from the Open Quantum Materials Database"}, "values": {"filled_shells": {"La 5d": {"electrons_per_atom": 2.2, "centre_eV": -2.5, "lower_mark_eV": -6.0, "upper_mark_eV": -0.4}, "La 4f": {"electrons_per_atom": 0.2, "centre_eV": -1.82, "lower_mark_eV": -3.6, "upper_mark_eV": -0.3}, "Y 4d": {"electrons_per_atom": 2.1, "centre_eV": -2.19, "lower_mark_eV": -5.2, "upper_mark_eV": -0.4}, "Ni 3d": {"electrons_per_atom": 8.9, "centre_eV": -1.99, "lower_mark_eV": -3.0, "upper_mark_eV": -1.0}, "Ga 4s": {"electrons_per_atom": 1.2, "centre_eV": -7.08, "lower_mark_eV": -8.2, "upper_mark_eV": -3.3}, "Ga 4p": {"electrons_per_atom": 2.6, "centre_eV": -2.73, "lower_mark_eV": -4.7, "upper_mark_eV": -0.5}}, "states_at_the_fermi_level_per_eV_per_atom": 0.67, "mean_states_per_eV_per_atom_in_ranges_from_the_fermi_level": {"−1.5 to 0 eV": 0.94, "−0.3 to 0 eV": 0.65, "0 to 0.3 eV": 0.8, "0 to 1.5 eV": 0.78}, "shares_at_the_fermi_level_percent": {"Ni 3d": 34, "Y 4d": 23, "Ga 4p": 16, "La 5d": 14, "La 4f": 1, "Ga 4s": 1, "the rest": 10}, "states_at_the_fermi_level_per_eV_per_atom_of_its_element": {"La 5d": 0.85, "La 4f": 0.076, "Y 4d": 0.71, "Ni 3d": 0.51, "Ga 4s": 0.028, "Ga 4p": 0.49}}, "ground_state": {"method": "r²SCAN", "program": "our DFT code", "energy_above_hull_meV_per_atom": 8, "magnetic_order": "none"}, "notes_on_the_results": {"notes": ["Within 1.5 eV of the Fermi level the density of states, per eV and atom and averaged over about 0.1 eV, is highest (1.88) at −1.25 eV. Within 1.5 eV of the Fermi level it is lowest (0.55) at +0.80 eV."]}, "run_times": {"this_property": ["Our DFT code, r²SCAN single point with density of states (9 atoms, 405 k-points, 2,601-point k-mesh for the density of states): 53 s on 16 vCPUs (AMD EPYC)."]}}